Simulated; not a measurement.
{"formula": "InGeTe", "space_group": "R-3m", "property": "surface energy and work function", "of": {"face": "(0 0 0 1)", "termination": "Te, with In at 1.44 Å beneath it as cut"}, "method": {"name": "r²SCAN+rVV10 on a slab", "program": "dft", "known_error": "In our r²SCAN tests, work functions were 0.2 eV too low on average and up to 0.7 (37 faces of 16 crystals), and five elements' mean surface energies within 21% of measurement; compounds' are untested."}, "notes": ["The surface stress is rough: in our test on one face of a metal, it went from 0.8 to 1.9 N/m with the mesh and the thickness.", "Layers, chains or molecules can stay where the learned potential left them, with forces under the limit, so the outer atoms' moves are unsure.", "The cut breaks no bond between nearest neighbours.", "The slab is bare and stoichiometric. A learned potential (PET-OMat) chose its cut and starting positions, from which r²SCAN+rVV10 relaxed it. A reconstruction may have been missed, and no other thickness was tried.", "The values leave out spin–orbit coupling."], "caution": "Some of these results are doubtful; see the notes after them.", "structure": {"cell": {"a": 4.185, "c": 36.903}, "sites": [["In", "6c", 0, 0, 0.2481], ["Ge", "6c", 0, 0, 0.1771], ["Te", "6c", 0, 0, 0.3794]], "relaxed_in": "r²SCAN+rVV10", "starting_structure": "a calculated one from the Alexandria database", "slab": {"atoms": 6, "thickness_A": 12.3, "surface_cell": {"a": 4.18, "b": 4.18, "gamma": 120.0}}}, "values": {"surface_energy_J_per_m2": 0.13, "cleavage_energy_meV_per_A2": 16.0, "work_function_eV": null, "tensile_surface_stress_averaged_over_directions_N_per_m": 0.0, "outer_atoms_move_out_from_slab_middle_A": {"Te": -0.01}}, "ground_state": {"method": "r²SCAN+rVV10", "program": "dft", "energy_above_hull_meV_per_atom": 38, "magnetic_order": "none"}, "notes_on_the_results": {"notes": ["The crystal has next to no gap, but the slab has one of 0.40 eV, and its Fermi level is taken at the middle of that. So its levels are unreliable, and aren't given as values.", "The remaining notes are on the crystal's structure and ground state.", "The ground state's bands, in r²SCAN+rVV10, touch or overlap only slightly, and that functional can close a real gap."]}, "run_times": {"this_property": ["The learned potential PET-OMat, first guess at the structure, which DFT may not use (6 atoms): 7 s on 4 vCPUs (AMD EPYC).", "The learned potential PET-OMat, screening and relaxations of candidate slabs (at most 128 atoms, 13 faces): 2.3 min on 16 vCPUs (Intel Xeon).", "r²SCAN+rVV10 relaxation in a fixed cell (6 atoms, 81 k-points, cell with vacuum, 2 steps): 10 s on 4 vCPUs (AMD EPYC).", "r²SCAN+rVV10 single point (6 atoms, 169 k-points, cell with vacuum): 8 s on 4 vCPUs (AMD EPYC).", "r²SCAN+rVV10 single point (6 atoms, 1,014 k-points): 16 s on 16 vCPUs (AMD EPYC).", "r²SCAN+rVV10 single point with band energies (6 atoms, 169 k-points, bands at 16 k-points, cell with vacuum): 16 s on 4 vCPUs (AMD EPYC).", "Together these used 43 vCPU-minutes."]}}